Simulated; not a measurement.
{"formula": "Nb3SI4Cl3", "space_group": "P3m1", "property": "effective masses", "method": {"name": "r²SCAN+rVV10 without spin–orbit coupling or phonons, as the bare bands' conductivity masses, averaged over each edge's carriers at 300 K", "program": "The DFT code and BoltzTraP2 26.3.1", "known_error": "We have no test on bands as narrow as its holes', whose masses depend strongly on the functional, and whose real carriers often hop as small polarons, while in our tests the electrons' masses of 12 semiconductors were 8% off HSE06's."}, "notes": ["A carrier's mass is the harmonic mean over directions.", "The distance to the next band is the least at one k-point, among the states within 0.1 eV of the edge.", "Spin–orbit coupling on its heavy atoms can change the masses markedly.", "Coordinates of k are in the reciprocal axes of the conventional cell."], "caution": "Some of these results are doubtful; see the notes after them.", "structure": {"cell": {"a": 7.382, "c": 6.464}, "sites": [["Nb", "3d", 0.129, 0.871, 0], ["S", "1a", 0, 0, 0.2698], ["I", "1b", "1/3", "2/3", 0.7635], ["I", "3d", 0.5035, 0.4965, 0.2432], ["Cl", "3d", 0.8416, 0.1584, 0.7592]], "relaxed_in": "r²SCAN+rVV10", "starting_structure": "a calculated one, made by putting other elements into a structure from the Materials Project or the Crystallography Open Database and relaxing it with the learned potential PET-OMat"}, "values": {"electron_mass_mₑ": 2.8, "electron_masses_by_direction_mₑ": {"in the ab plane": 3.8, "along c": 1.9}, "electron_density_of_states_mass_mₑ": 6.4, "effective_density_of_conduction_states_at_300_K_per_cm3": 4.1e+20, "conduction_bottom_at": "M", "distance_to_the_next_conduction_band_eV": 0.7, "hole_mass_mₑ": 7.4, "hole_masses_by_direction_mₑ": {"in the ab plane": 5.9, "along c": 15}, "hole_density_of_states_mass_mₑ": 17, "effective_density_of_valence_states_at_300_K_per_cm3": 1.7e+21, "valence_top_at": "near k = (0.31, 0, 0.13)", "distance_to_the_next_valence_band_eV": 0.0}, "ground_state": {"method": "r²SCAN+rVV10", "program": "dft", "energy_above_hull_meV_per_atom": 1, "magnetic_order": "none"}, "notes_on_the_results": {"notes": ["HSE06 puts the valence top at Γ, so the holes' masses may differ from these.", "With spin–orbit coupling the valence top is at Γ, so the holes' masses may differ from these.", "The remaining notes are on the crystal's structure and ground state.", "At its size, the gap in r²SCAN+rVV10 is typically 20 to 40% too narrow, by our tests, and can be under half the real one."]}, "run_times": {"this_property": ["r²SCAN+rVV10 single point with band energies, 2 runs (11 atoms, 36 k-points): 11 s (bands at 1 k-point) and 19 s (bands at 27 k-points) on 4 vCPUs (Intel Xeon).", "r²SCAN+rVV10 single point with band energies, 4 runs (11 atoms, 36 k-points): from 10 s (bands at 167 k-points) to 28 s (bands at 320 k-points) on 16 vCPUs, summing to 80 s.", "BoltzTraP2, band interpolation and Boltzmann transport (11 atoms, 5 bands, 414 irreducible k-points): 5 s on 4 vCPUs (Intel Xeon).", "Together these used 24 vCPU-minutes."]}}